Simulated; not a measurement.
{"material": "amorphous SiO₂/largely crystalline HfO₂ with an oxide layer of Mg", "family": "dipole layers between amorphous silica and largely crystalline hafnia", "design": {"dopant": "Mg", "codopant": null, "share": 50}, "added_cations_1e14_per_cm2": {"Mg": 7.26}, "method": "Learned potentials made this structure. NEP89 quenched the two films, and PET-MAD relaxed them, and then, with every mass set to 25 u, melted the middle of the stack at 5000 K, held it at 3200 K for 4.5 ps, cooled it to 1400 K in 9 ps and then to 100 K, and relaxed it. r²SCAN at 500 eV (PAW, Γ point, dipole correction) then relaxed it for up to 12 steps, towards 0.12 eV/Å. Atoms tagged 0 stayed where the potentials put them, and those tagged 2 moved as one body. A threshold shift is the vacuum step of a blank, which is the same stack with a layer of HfO₂, less this stack's.", "check_against_measurements": "This method missed its check: for six elements, differences between mean shifts were 0.32 V off, where 0.25 was allowed and predicting no change gives 0.44. That supports a large change's direction, and not its size. The other quantities are unchecked.", "limits": "There is no silicon channel, gate metal or fixed charge, and the layer was put at the interface by hand. The potentials have no explicit long-range electrostatics. PET-MAD's energies favour large dipoles more than r²SCAN's do, so it probably exaggerates differences between layers. The slab's free faces can set its gap.", "note": "This is one small glass. Its step scatters by about 0.8 V from glass to glass, so only the mean of many is a prediction. A state's shares are as the DFT code divides it among the atoms, and another division would give other shares.", "caution": "Some of these results are doubtful; see the notes after them.", "zero_of_the_shifts": "The blank only adds HfO₂ to HfO₂, which should shift nothing, yet its vacuum step lies 0.26 ± 0.05 V from that of the stack with no layer, for an unknown cause. So the zero of these shifts is unsure by about that much, and those from the blank were mostly more negative than the measured ones.", "threshold_shift_of_all_cells_V": {"mean": -0.404, "standard_error": 0.085, "cells": 128, "mean_from_the_stack_with_no_layer": -0.139}, "r2SCAN": {"vacuum_step_hafnia_less_silica_eV": -0.308, "slab_gap_eV": 4.073, "highest_filled_state_shares": {"Si": 0.0, "O": 0.95, "Hf": 0.05, "Mg": 0.0}, "lowest_empty_state_shares": {"Si": 0.06, "O": 0.57, "Hf": 0.23, "Mg": 0.13}, "threshold_shift_V": -1.784, "largest_force_left_eV_per_angstrom": 0.053, "dopants": {"Mg": {"effective_coordination_number": 4.44, "oxygen_bond_angstrom": 2.054, "share_of_its_oxygens_on_Si": 0.4, "share_of_its_oxygens_on_Hf": 0.8}}, "Si_O_Si_bridges": 41, "oxygens_on_one_Si": 14, "O_O_bonds": 0}, "structure_from_the_learned_potentials": {"cell_angstrom": [10.5, 10.5, 28.0], "elements": "Si O Si Si Si O O O O Si O O Si O O O O O Si O O Si O O Si Si O Si O Si O O O O Si O O Si O Si O O O Si Si O Si Si Si O Si O O O Si O O O O O O O O Si O O O O O Si O O O Hf Hf Hf Hf Hf Hf O Hf O Hf O O O O O Hf Hf O O O O Hf O O O Hf O O O O O Hf O O O O Hf Hf Hf Hf O O O O O O O O Hf O Hf O O O Hf O O O O Hf O O O O Hf O Hf O O Hf O Mg O Mg O Mg O O O O Mg Mg O Mg Mg O Mg", "tags": "1111011000111011111000110010011000100100011110010011110001100100001101111212212111112121222112222111121212112122121122111121122111221122222212221111111111111111", "positions_angstrom": [[0.343, 8.941, 15.989], [7.609, 8.7, 13.381], [8.722, 8.669, 12.188], [2.303, 7.295, 9.596], [8.864, 7.868, 6.474], [10.137, 2.073, 12.043], [1.781, 6.083, 10.576], [5.533, 2.681, 6.811], [7.373, 4.471, 6.171], [2.384, 2.802, 9.027], [2.812, 9.379, 12.913], [9.249, 3.842, 10.394], [5.549, 6.685, 11.061], [10.433, 10.126, 8.702], [4.452, 10.046, 10.725], [8.814, 1.14, 9.958], [8.39, 8.458, 10.598], [3.234, 1.668, 9.795], [7.728, 7.49, 9.489], [9.747, 3.645, 5.522], [7.304, 3.575, 8.615], [9.928, 2.061, 5.902], [8.701, 5.508, 14.182], [9.828, 7.627, 12.688], [4.35, 5.27, 8.931], [6.373, 3.944, 7.322], [2.307, 8.6, 10.553], [0.784, 9.171, 7.69], [3.167, 4.187, 8.812], [1.98, 5.401, 12.039], [0.581, 4.503, 12.249], [6.188, 0.344, 5.792], [8.029, 0.079, 7.638], [1.421, 7.861, 8.375], [0.057, 3.375, 11.165], [2.064, 2.247, 7.563], [4.922, 0.519, 8.145], [6.27, 2.121, 11.978], [10.311, 8.581, 6.553], [8.949, 4.845, 6.304], [3.718, 6.763, 9.01], [1.843, 6.487, 13.291], [0.735, 10.06, 14.792], [8.517, 4.533, 9.161], [4.614, 0.835, 9.741], [1.906, 10.106, 7.007], [2.13, 1.106, 6.43], [9.002, 0.989, 11.561], [5.07, 1.144, 6.645], [5.334, 5.141, 7.662], [3.321, 8.128, 16.637], [4.345, 7.568, 11.746], [5.718, 1.757, 10.493], [8.066, 5.94, 9.772], [7.746, 10.481, 6.032], [3.649, 1.097, 5.846], [9.071, 6.394, 5.799], [5.116, 5.256, 10.367], [6.512, 6.38, 12.3], [9.815, 1.931, 7.531], [0.899, 1.515, 5.431], [6.833, 3.623, 12.064], [9.45, 4.824, 7.861], [9.256, 0.728, 8.47], [8.181, 7.773, 7.959], [7.981, 8.925, 5.592], [3.207, 4.413, 12.34], [7.563, 1.167, 12.271], [8.751, 1.072, 5.315], [3.541, 8.978, 11.536], [6.152, 7.599, 9.841], [1.146, 3.076, 10.026], [4.315, 4.062, 17.905], [7.229, 9.122, 22.256], [7.288, 6.972, 17.932], [8.979, 6.538, 21.157], [5.477, 1.286, 21.155], [3.602, 3.187, 14.014], [5.477, 6.536, 21.158], [10.06, 3.337, 14.705], [8.637, 3.584, 16.389], [9.354, 3.664, 18.485], [6.884, 4.877, 13.542], [7.127, 3.412, 15.037], [1.976, 10.417, 22.626], [9.1, 1.079, 19.04], [0.232, 5.13, 20.678], [4.441, 2.532, 15.806], [0.228, 9.125, 22.257], [1.977, 6.536, 21.162], [0.224, 10.379, 20.673], [2.073, 1.292, 19.066], [3.966, 0.206, 17.127], [3.726, 10.374, 20.671], [0.228, 3.873, 22.259], [7.229, 2.4, 20.867], [1.975, 2.723, 22.682], [7.203, 4.962, 17.369], [0.19, 5.283, 18.518], [9.645, 1.683, 16.568], [1.681, 1.818, 16.658], [8.979, 7.974, 22.684], [2.13, 4.379, 14.831], [5.477, 10.415, 22.627], [8.059, 0.307, 17.394], [0.229, 7.655, 20.867], [5.019, 4.912, 14.508], [6.716, 9.278, 18.132], [8.976, 10.416, 22.631], [4.874, 9.929, 18.674], [8.979, 1.287, 21.156], [3.728, 9.123, 22.255], [0.315, 2.054, 18.387], [1.978, 7.976, 22.685], [3.895, 8.205, 18.14], [8.999, 6.565, 18.912], [7.23, 10.373, 20.671], [3.727, 7.649, 20.869], [5.577, 6.49, 18.986], [1.47, 3.763, 18.385], [5.221, 1.945, 13.234], [0.648, 1.681, 15.035], [0.227, 2.407, 20.864], [0.251, 5.259, 14.593], [1.864, 6.397, 19.017], [7.229, 7.649, 20.868], [8.975, 5.165, 22.628], [3.722, 5.837, 18.508], [7.261, 2.29, 17.373], [9.615, 9.451, 16.876], [5.478, 2.723, 22.681], [3.724, 5.122, 20.675], [3.502, 2.114, 17.771], [5.15, 1.4, 19.023], [7.225, 5.123, 20.673], [3.727, 2.4, 20.868], [5.476, 5.164, 22.631], [3.726, 3.871, 22.258], [8.979, 2.724, 22.684], [1.975, 1.288, 21.153], [6.986, 0.096, 15.68], [5.478, 7.974, 22.682], [7.228, 3.871, 22.256], [1.978, 5.166, 22.638], [6.333, 8.9, 15.024], [2.402, 1.583, 14.03], [6.157, 1.7, 15.139], [1.823, 8.762, 16.654], [3.397, 6.033, 14.582], [3.306, 6.48, 16.496], [10.176, 5.187, 16.516], [9.573, 10.093, 12.111], [7.275, 7.454, 16.008], [7.385, 3.575, 19.034], [1.018, 8.412, 13.161], [0.067, 7.543, 15.182], [8.657, 7.433, 14.546], [2.999, 10.24, 14.67], [4.17, 8.664, 15.337], [5.63, 4.102, 16.383]]}, "structure_after_r2SCAN": {"cell_angstrom": [10.5, 10.5, 28.0], "elements": "Si O Si Si Si O O O O Si O O Si O O O O O Si O O Si O O Si Si O Si O Si O O O O Si O O Si O Si O O O Si Si O Si Si Si O Si O O O Si O O O O O O O O Si O O O O O Si O O O Hf Hf Hf Hf Hf Hf O Hf O Hf O O O O O Hf Hf O O O O Hf O O O Hf O O O O O Hf O O O O Hf Hf Hf Hf O O O O O O O O Hf O Hf O O O Hf O O O O Hf O O O O Hf O Hf O O Hf O Mg O Mg O Mg O O O O Mg Mg O Mg Mg O Mg", "tags": "1111011000111011111000110010011000100100011110010011110001100100001101111212212111112121222112222111121212112122121122111121122111221122222212221111111111111111", "positions_angstrom": [[0.51, 8.869, 15.719], [7.801, 8.657, 13.225], [8.903, 8.651, 12.046], [2.304, 7.292, 9.586], [8.864, 7.868, 6.474], [10.193, 2.07, 12.021], [1.747, 6.031, 10.45], [5.533, 2.681, 6.811], [7.373, 4.471, 6.171], [2.384, 2.802, 9.027], [2.985, 9.392, 12.946], [9.286, 3.883, 10.39], [5.622, 6.684, 11.029], [10.433, 10.126, 8.702], [4.477, 10.016, 10.671], [8.84, 1.202, 9.933], [8.484, 8.481, 10.483], [3.273, 1.695, 9.806], [7.743, 7.49, 9.47], [9.747, 3.645, 5.522], [7.304, 3.575, 8.615], [9.928, 2.061, 5.902], [8.905, 5.424, 13.959], [10.022, 7.604, 12.484], [4.35, 5.27, 8.931], [6.373, 3.944, 7.322], [2.338, 8.535, 10.632], [0.784, 9.171, 7.69], [3.167, 4.187, 8.812], [2.082, 5.368, 11.892], [0.692, 4.479, 12.175], [6.188, 0.344, 5.792], [8.029, 0.079, 7.638], [1.421, 7.861, 8.375], [0.084, 3.374, 11.135], [2.064, 2.247, 7.563], [4.922, 0.519, 8.145], [6.396, 2.089, 11.821], [10.311, 8.581, 6.553], [8.949, 4.845, 6.304], [3.718, 6.763, 9.01], [2.017, 6.473, 13.109], [0.656, 9.967, 14.477], [8.514, 4.533, 9.161], [4.63, 0.824, 9.723], [1.906, 10.106, 7.007], [2.13, 1.106, 6.43], [9.084, 0.972, 11.515], [5.07, 1.144, 6.645], [5.334, 5.141, 7.662], [3.557, 8.006, 16.316], [4.426, 7.542, 11.748], [5.829, 1.691, 10.361], [8.048, 5.938, 9.754], [7.746, 10.481, 6.032], [3.649, 1.097, 5.846], [9.071, 6.394, 5.799], [5.17, 5.268, 10.329], [6.643, 6.375, 12.212], [9.815, 1.931, 7.531], [0.899, 1.515, 5.431], [6.978, 3.58, 11.836], [9.45, 4.824, 7.861], [9.256, 0.728, 8.47], [8.181, 7.773, 7.959], [7.981, 8.925, 5.592], [3.316, 4.378, 12.12], [7.648, 1.114, 12.224], [8.751, 1.072, 5.315], [3.626, 8.959, 11.552], [6.176, 7.639, 9.82], [1.123, 3.03, 9.975], [4.593, 3.99, 17.628], [7.535, 8.997, 21.925], [7.593, 6.861, 17.68], [9.285, 6.413, 20.826], [5.783, 1.161, 20.824], [3.734, 3.134, 13.81], [5.783, 6.411, 20.827], [10.292, 3.286, 14.505], [8.886, 3.481, 16.124], [9.664, 3.509, 18.205], [7.092, 4.803, 13.346], [7.342, 3.298, 14.782], [2.282, 10.292, 22.295], [9.382, 0.947, 18.734], [0.538, 5.004, 20.347], [4.631, 2.472, 15.549], [0.534, 9.0, 21.926], [2.283, 6.411, 20.831], [0.531, 10.254, 20.342], [2.35, 1.134, 18.739], [4.161, 0.14, 16.705], [4.032, 10.249, 20.34], [0.534, 3.748, 21.928], [7.535, 2.274, 20.536], [2.282, 2.598, 22.351], [7.485, 4.865, 17.106], [0.495, 5.111, 18.226], [9.83, 1.552, 16.261], [1.865, 1.582, 16.317], [9.285, 7.849, 22.353], [2.351, 4.367, 14.626], [5.783, 10.29, 22.296], [8.261, 0.218, 17.149], [0.535, 7.53, 20.536], [5.243, 4.84, 14.284], [6.884, 9.204, 17.829], [9.282, 10.29, 22.3], [5.034, 9.862, 18.301], [9.285, 1.162, 20.826], [4.034, 8.997, 21.924], [0.579, 1.871, 18.046], [2.284, 7.851, 22.354], [4.035, 8.128, 17.842], [9.32, 6.42, 18.62], [7.536, 10.247, 20.34], [4.033, 7.524, 20.538], [5.85, 6.431, 18.657], [1.808, 3.573, 17.981], [5.332, 1.907, 13.032], [0.762, 1.542, 14.704], [0.533, 2.282, 20.533], [0.481, 5.227, 14.408], [2.14, 6.251, 18.706], [7.535, 7.524, 20.537], [9.281, 5.04, 22.298], [4.002, 5.764, 18.199], [7.512, 2.21, 17.143], [9.854, 9.327, 16.719], [5.784, 2.598, 22.35], [4.03, 4.997, 20.344], [3.687, 2.095, 17.471], [5.358, 1.304, 18.651], [7.531, 4.998, 20.342], [4.033, 2.275, 20.537], [5.782, 5.039, 22.3], [4.032, 3.746, 21.928], [9.285, 2.598, 22.353], [2.281, 1.163, 20.822], [7.228, 0.038, 15.417], [5.784, 7.849, 22.351], [7.534, 3.746, 21.926], [2.284, 5.041, 22.307], [6.562, 8.811, 14.848], [2.552, 1.537, 13.784], [6.337, 1.601, 14.859], [2.128, 8.795, 16.119], [3.676, 6.028, 14.27], [3.48, 6.376, 16.198], [10.384, 5.111, 16.292], [9.728, 10.085, 11.957], [7.53, 7.356, 15.782], [7.678, 3.489, 18.75], [1.191, 8.422, 13.013], [0.257, 7.431, 14.99], [8.859, 7.341, 14.317], [3.291, 10.266, 14.777], [4.522, 8.494, 15.096], [5.892, 3.999, 16.132]]}, "notes_on_the_results": {"known_limit": "The melt's height was fixed by an assumed volume for each oxide, mostly near its crystal's, so the added thickness largely repeats that input, and says little about which volumes suit a glass. Also, the blank's own HfO₂ opens about two Si–O–Si bridges a cell, and leaves about four more oxygens on one Si, so a gain in bridges against the blank needn't mean that a layer makes any. "}, "run_times": ["melt and quench of 2 cells with the learned potential PET-MAD, 64 runs (160 atoms): 1,959 to 4,689 s each on 4 vCPUs (AMD EPYC, Intel Xeon).", "r²SCAN relaxation, 128 runs (160 atoms): 95 to 532 s each on 16 vCPUs (AMD EPYC, Intel Xeon).", "HSE06 single point, 4 runs (160 atoms): 400 to 609 s each on 16 vCPUs (AMD EPYC, Intel Xeon)."]}